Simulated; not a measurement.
{"formula": "NiBe", "space_group": "Pm-3m", "property": "orbital make-up of the electronic states", "method": {"name": "r²SCAN, with Löwdin's projections of the states", "program": "our DFT code", "known_error": "In our tests on 61 crystals, our DFT code and VASP agreed within 0.05 eV on a centre and 1 point on a share nine times in ten, but another choice of orbitals often changes a share by 10 to 60% of itself, and typically moves a centre by 0.1 eV, or by 0.3 for an early metal's d and 0.7 for a metal's p."}, "notes": ["Our DFT code projects the states on free atoms' orbitals, made orthogonal by Löwdin's method, and our own script averages over energy, so counts and shares are approximate.", "A shell's centre is the mean energy of the middle 80% of its filled states, over all its element's atoms, and its marks are the means around their 10% and 90% points. Its count includes its share of the bonds, so a formally empty shell has one too.", "Energies are from the Fermi level, and states are counted down to −12 eV. A shell may have gaps between its marks, so its centre is a mean and needn't be a level. Weight in a distant band can pull a mark far out, and the centre too.", "Densities of states are of both spins, and are converged to about 5%, except beside narrow peaks and in dips. Those at the Fermi level are averaged over about 0.1 eV, so beside a steep edge they take in its tail.", "The rest of the states lies in shells that aren't named, such as most elements' outer s, or in no orbital, as between the atoms. Most metals' empty p shells aren't projected on, so their neighbours' counts and shares take in part of that weight."], "values": {"filled_shells": {"Ni 3d": {"electrons_per_atom": 8.8, "centre_eV": -2.69, "lower_mark_eV": -4.6, "upper_mark_eV": -1.5}}, "states_at_the_fermi_level_per_eV_per_atom": 0.53, "mean_states_per_eV_per_atom_in_ranges_from_the_fermi_level": {"−1.5 to 0 eV": 0.32, "−0.3 to 0 eV": 0.29, "0 to 0.3 eV": 0.56, "0 to 1.5 eV": 0.36}, "shares_at_the_fermi_level_percent": {"Ni 3d": 70, "the rest": 30}, "states_at_the_fermi_level_per_eV_per_atom_of_its_element": {"Ni 3d": 0.75}}, "structure": {"cell": {"a": 2.588}, "sites": [["Ni", "1a", 0, 0, 0], ["Be", "1b", 0.5, 0.5, 0.5]], "relaxed_in": "r²SCAN", "starting_structure": "a calculated one from the Materials Project"}, "ground_state": {"method": "r²SCAN", "program": "our DFT code", "energy_above_hull_meV_per_atom": 0, "magnetic_order": "none"}, "notes_on_the_results": {"notes": ["Within 1.5 eV of the Fermi level the density of states, per eV and atom and averaged over about 0.1 eV, is highest (1.16) at the lower end of that range. Within 1.5 eV of the Fermi level it is lowest (0.16) at −0.60 eV."]}, "run_times": {"this_property": ["Our DFT code, r²SCAN single point with density of states (2 atoms, 14×14×14 k-mesh, 25×25×25 k-mesh for the density of states): 4 s on 4 vCPUs (AMD EPYC)."]}}